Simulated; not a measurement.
{"formula": "ScRhCl6", "space_group": "C2", "property": "spin–orbit splittings at the band edges", "method": {"name": "r²SCAN with spin–orbit coupling", "program": "dft", "known_error": "In our tests on 11 semiconductors with no atom heavier than tellurium, r²SCAN's split-off energies were typically 5% under the measured ones (in Carrier and Wei, arXiv:cond-mat/0403409), while its gaps are usually too narrow, and its spin splittings have had only one test against measurement (Sakano et al., arXiv:1205.3005)."}, "notes": ["The bands, and so the gap, were made self-consistent with spin–orbit coupling, with no atom moved.", "Coordinates of k are in the reciprocal axes of the conventional cell.", "The remaining notes are on the crystal's structure and ground state.", "In our tests on compounds of Rh, Ir, Pd, Pt or Au with oxygen or a halogen, the gap in r²SCAN+rVV10 was typically 30 to 50% narrower than HSE06's, which may itself be too wide."], "structure": {"cell": {"a": 6.094, "b": 10.53, "c": 6.165, "beta": 108.77}, "sites": [["Sc", "2a", 0, 0, 0], ["Rh", "2a", 0, 0.333, 0], ["Cl", "4c", 0.2278, 0.1749, 0.239], ["Cl", "4c", 0.2372, 0.336, 0.7651], ["Cl", "4c", 0.238, 0.4883, 0.2368]], "relaxed_in": "r²SCAN+rVV10", "starting_structure": "a calculated one from the Open Quantum Materials Database"}, "values": {"r²SCAN_gap_without_the_coupling_eV": 2.1, "r²SCAN_gap_with_the_coupling_eV": 2.09, "valence_top_at": "near k = (0.5, 0, −0.54)", "conduction_bottom_at": "near k = (0.19, 0.94, 0.35)", "valence_spin_splitting_meV": 10, "conduction_spin_splitting_meV": 6}, "ground_state": {"method": "r²SCAN+rVV10", "program": "dft", "energy_above_hull_meV_per_atom": 17, "magnetic_order": "none"}, "notes_on_the_results": {"notes": ["Without the coupling, neither edge is a threefold level that lies clear of the other bands, so no split-off energy is given.", "Spins at the valence edge: the band's two branches lie 10 meV apart, with their spins roughly along [1 0 −2]. The edge is a valley away from the k-points at which time reversal makes them meet, so it has no linear coefficient. Of such points the band comes nearest to the edge at the zone-boundary point k = (0, 1, 0), 3.0 meV lower, near which its branches part by 2αk, with α of 0.12 eV Å roughly along [1 0 0], under 0.05 roughly along [1 0 2], and next to nothing at right angles to both.", "Spins at the conduction edge: the band's two branches lie 6.4 meV apart. The edge is a valley away from the k-points at which time reversal makes them meet, so it has no linear coefficient."]}, "run_times": {"this_property": ["r²SCAN single point, 2 runs (8 atoms): 5 s (60 k-points) and 20 s (6×6×6 k-mesh) on 4 vCPUs.", "r²SCAN single point with band energies, 3 runs (8 atoms, 60 k-points): from 6 s (bands at 10 k-points) to 16 s (bands at 47 k-points) on 4 vCPUs, summing to 35 s.", "r²SCAN+SOC single point with band energies (8 atoms, 60 k-points, with a search for the band edges over many further k-points): 24 s on 16 vCPUs (Intel Xeon).", "Together these used 10 vCPU-minutes."]}}